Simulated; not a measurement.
{"formula": "WMo3Te2Se6", "space_group": "P3m1", "property": "infrared spectrum", "method": {"name": "r²SCAN+rVV10, from the harmonic vibrations at Γ and the Born charges, with the response to a field in r²SCAN", "program": "dft", "known_error": "In our tests of r²SCAN on 200 measured infrared and Raman lines of 41 crystals, half of the frequencies were within 1.6% and nine in ten within 7%, soft ones worst, but no intensity was compared with a measurement."}, "notes": ["By symmetry, the optical modes are 11A1 + 11E, seen in both Raman and infrared spectra.", "Only a few kinds of bond are examined in naming a mode's motion, so it may also stretch others.", "The lines are at their harmonic, transverse frequencies. Stability away from Γ wasn't calculated. Intensities are areas, averaged over directions and for a mole of the formula as it's written. A relative one has the largest as 100. Brackets give the direction of the field that is absorbed. Only the main shares of the kinetic energy are given.", "The values leave out spin–orbit coupling.", "The remaining notes are on the crystal's structure and ground state.", "Without spin–orbit coupling, a narrow gap in r²SCAN+rVV10 of a compound of Sb, Te, Hg or Tl can be too wide as well as too narrow."], "caution": "Some of these results are doubtful; see the notes after them.", "structure": {"cell": {"a": 3.358, "c": 26.798}, "sites": [["W", "1a", 0, 0, 0], ["Mo", "1a", 0, 0, 0.4854], ["Mo", "1b", "1/3", "2/3", 0.243], ["Mo", "1b", "1/3", "2/3", 0.7423], ["Te", "1a", 0, 0, 0.6726], ["Te", "1a", 0, 0, 0.8119], ["Se", "1a", 0, 0, 0.1818], ["Se", "1a", 0, 0, 0.3042], ["Se", "1b", "1/3", "2/3", 0.0614], ["Se", "1b", "1/3", "2/3", 0.4243], ["Se", "1b", "1/3", "2/3", 0.5467], ["Se", "1b", "1/3", "2/3", 0.9386]], "relaxed_in": "r²SCAN+rVV10", "starting_structure": "a calculated one from the Alexandria database"}, "values": {"infrared_active_lines": 22, "strongest_line_cm-1": 242, "its_intensity_km_per_mol": 283, "total_intensity_km_per_mol": 521, "highest_polar_longitudinal_frequency_cm-1": 350, "lines": [{"frequency_cm-1": 16, "symmetry": "E (⊥ c)", "relative_intensity": 0, "raman_active": true, "kinetic_energy": "Se 36%, Te 25%, Mo 23%"}, {"frequency_cm-1": 17, "symmetry": "E (⊥ c)", "relative_intensity": 0, "raman_active": true, "kinetic_energy": "Se 48%, Mo 26%"}, {"frequency_cm-1": 24, "symmetry": "E (⊥ c)", "relative_intensity": 0, "raman_active": true, "kinetic_energy": "Se 47%, Mo 30%"}, {"frequency_cm-1": 28, "symmetry": "A1 (∥ c)", "relative_intensity": 0, "raman_active": true, "kinetic_energy": "Se 32%, Te 30%, Mo 22%"}, {"frequency_cm-1": 28, "symmetry": "A1 (∥ c)", "relative_intensity": 0, "raman_active": true, "kinetic_energy": "Se 47%, Mo 26%"}, {"frequency_cm-1": 41, "symmetry": "A1 (∥ c)", "relative_intensity": 0, "raman_active": true, "kinetic_energy": "Se 51%, Mo 31%"}, {"frequency_cm-1": 120, "symmetry": "E (⊥ c)", "relative_intensity": 0, "raman_active": true, "kinetic_energy": "Te 100%"}, {"frequency_cm-1": 166, "symmetry": "E (⊥ c)", "relative_intensity": 0, "raman_active": true, "kinetic_energy": "Se 100%"}, {"frequency_cm-1": 167, "symmetry": "E (⊥ c)", "relative_intensity": 0, "raman_active": true, "kinetic_energy": "Se 100%"}, {"frequency_cm-1": 172, "symmetry": "E (⊥ c)", "relative_intensity": 0, "raman_active": true, "kinetic_energy": "Se 100%", "motion": "stretches W–Se"}, {"frequency_cm-1": 177, "symmetry": "A1 (∥ c)", "relative_intensity": 0, "raman_active": true, "kinetic_energy": "Te 100%"}, {"frequency_cm-1": 242, "symmetry": "E (⊥ c)", "relative_intensity": 100, "raman_active": true, "kinetic_energy": "Mo 72%, Te 27%"}, {"frequency_cm-1": 243, "symmetry": "E (⊥ c)", "relative_intensity": 13, "raman_active": true, "kinetic_energy": "Se 54%, W 46%", "motion": "stretches W–Se"}, {"frequency_cm-1": 243, "symmetry": "A1 (∥ c)", "relative_intensity": 0, "raman_active": true, "kinetic_energy": "Se 100%", "motion": "stretches Mo–Se"}, {"frequency_cm-1": 245, "symmetry": "A1 (∥ c)", "relative_intensity": 0, "raman_active": true, "kinetic_energy": "Se 100%", "motion": "stretches Mo–Se"}, {"frequency_cm-1": 251, "symmetry": "A1 (∥ c)", "relative_intensity": 0, "raman_active": true, "kinetic_energy": "Se 100%", "motion": "stretches W–Se"}, {"frequency_cm-1": 281, "symmetry": "E (⊥ c)", "relative_intensity": 18, "raman_active": true, "kinetic_energy": "Mo 62%, Se 38%", "motion": "stretches Mo–Se"}, {"frequency_cm-1": 281, "symmetry": "E (⊥ c)", "relative_intensity": 38, "raman_active": true, "kinetic_energy": "Mo 62%, Se 38%", "motion": "stretches Mo–Se"}, {"frequency_cm-1": 297, "symmetry": "A1 (∥ c)", "relative_intensity": 4, "raman_active": true, "kinetic_energy": "Mo 72%, Te 27%"}, {"frequency_cm-1": 303, "symmetry": "A1 (∥ c)", "relative_intensity": 2, "raman_active": true, "kinetic_energy": "Se 54%, W 45%", "motion": "stretches W–Se"}, {"frequency_cm-1": 348, "symmetry": "A1 (∥ c)", "relative_intensity": 9, "raman_active": true, "kinetic_energy": "Mo 62%, Se 38%", "motion": "stretches Mo–Se"}, {"frequency_cm-1": 350, "symmetry": "A1 (∥ c)", "relative_intensity": 0, "raman_active": true, "kinetic_energy": "Mo 62%, Se 38%", "motion": "stretches Mo–Se"}]}, "ground_state": {"method": "r²SCAN+rVV10", "program": "dft", "energy_above_hull_meV_per_atom": 25, "magnetic_order": "none"}, "notes_on_the_results": {"notes": ["The Born charges, as means over directions and each element's atoms, are −0.93 for W, −1.71 for Mo, 1.22 for Te and 0.60 for Se. A line's dipole needn't follow from the mean Born charges, since their principal values run from −3.26 to −0.86 for Mo and from 0.38 to 1.63 for Te.", "The lowest vibration at Γ, at 16 cm⁻¹, is too near zero to tell whether the crystal would distort."]}, "run_times": {"this_property": ["r²SCAN+rVV10 finite-difference Γ-point phonons with their ground state (12 atoms, 225 k-points): 7.0 min on 16 vCPUs (Intel Xeon).", "r²SCAN DFPT permittivity and Born charges with their ground state (12 atoms, 225 k-points, further k-points of its own for the field's response): 66 s on 16 vCPUs (AMD EPYC).", "Together these used 2.2 vCPU-hours."]}}